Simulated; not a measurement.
{"formula": "Sr5Ru4O15", "space_group": "P-3c1", "property": "Mössbauer parameters", "of": {"nucleus": "99Ru"}, "method": {"name": "r²SCAN", "program": "dft", "known_error": "In our tests its isomer shifts missed 11 measured ones by 0.06 mm/s on average, of a range of 1.9."}, "notes": ["The parameters are for atoms at rest. Velocities are for the γ ray of 89.4 keV. The coupling is eQVzz, for the excited level's tabulated quadrupole moment Q of +231 mb (Stone, IAEA, INDC(NDS)-0833, 2021). A site's number counts its element's sites in the structure's order.", "The hyperfine field rests on the calculated magnetic order, leaves out its orbital and dipolar parts, which can be as large, and isn't given as a value. In our tests on two oxides, with parallel spins, it was 0.9 and 2.9 times the measured one.", "The isomer shift is against Ru metal, from the density at the nucleus by a straight line that is fitted to the measured shifts of 11 sites. Four of those are complex ions, which we calculated in salts of our own choice. We haven't compared this nucleus's calculated couplings with measured ones.", "The gradients are those of the magnetic state, whose order, uneven filling of the orbitals or slight distortion can give a site a gradient or an asymmetry that the structure's symmetry forbids.", "The gradient at Ru depends on how its open d shell is filled, which spin–orbit coupling, left out here, can change. In our tests on four salts of Fe with nearly degenerate d orbitals, the splittings were mostly 1.6 to 3 times too large.", "The remaining notes are on the crystal's structure and ground state.", "r²SCAN can choose the wrong magnetic order, or give one to a crystal that really has none."], "caution": "The crystal's structure or ground state is in some doubt; see the notes after the results.", "structure": {"cell": {"a": 5.563, "c": 22.445}, "sites": [["Sr", "2a", 0, 0, 0.25], ["Sr", "4d", "1/3", "2/3", 0.037], ["Sr", "4d", "1/3", "2/3", 0.3567], ["Ru", "4c", 0, 0, 0.0945], ["Ru", "4d", "1/3", "2/3", 0.1992], ["O", "6f", 0.4582, 0, 0.25], ["O", "12g", 0.1258, 0.3377, 0.6529], ["O", "12g", 0.1231, 0.3288, 0.4455]], "relaxed_in": "r²SCAN", "starting_structure": "a guess, made by putting other elements into another crystal's structure, and relaxing or resizing it with learned potentials"}, "values": {"sites": {"Ru1": {"isomer_shift_mm_per_s": 0.07, "quadrupole_coupling_mm_per_s": -0.12, "Vzz_1e21_V_per_m2": -1.59, "asymmetry": 0, "Vzz_axis": "along c", "contact_hyperfine_field_T": null}, "Ru2": {"isomer_shift_mm_per_s": 0.0, "quadrupole_coupling_mm_per_s": 0.02, "Vzz_1e21_V_per_m2": 0.31, "asymmetry": 0, "Vzz_axis": "along c", "contact_hyperfine_field_T": null}}, "mean_isomer_shift_mm_per_s": 0.03}, "ground_state": {"method": "r²SCAN", "program": "dft", "energy_above_hull_meV_per_atom": 0, "magnetic_order": "antiferromagnetic"}, "notes_on_the_results": {"notes": ["At Ru1 the calculation gives a contact hyperfine field of size 40.0 T.", "At Ru2 the calculation gives a contact hyperfine field of size 42.8 T.", "By Löwdin's projections, Ru1's d orbitals hold 6.04 electrons, and dxy + dx²−y² − (dxz + dyz)/2 − dz² is −0.07, with z along the axis of Vzz; Ru2's d orbitals hold 6.02 electrons, and dxy + dx²−y² − (dxz + dyz)/2 − dz² is −0.03, with z along the axis of Vzz. These counts move charge from anions to cations, so they compare only between sites with like neighbours, and to about 0.03 electron. A positive imbalance makes Vzz more positive, but uneven p orbitals, which aren't counted, often outweigh it.", "The remaining notes are on the crystal's structure and ground state.", "Without a U, the gap in r²SCAN of a compound with moments on an open d shell can be several times too narrow.", "The ground state leaves out spin–orbit coupling, which is strong on Ru, and can change or remove the moments, and with them the order and any gap."]}, "run_times": {"this_property": ["r²SCAN single point with electric field gradients (48 atoms, 98 k-points, spin-polarised): 86 s on 16 vCPUs (AMD EPYC).", "r²SCAN single point (48 atoms, 98 k-points, spin-polarised): 94 s on 16 vCPUs (AMD EPYC).", "Together these used 48 vCPU-minutes."]}}